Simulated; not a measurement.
{"formula": "GaAlSb2", "space_group": "P-4m2", "property": "a dopant's or impurity's charge states, levels and formation energy", "of": {"defect": "Cr on Ga's site"}, "series": ["Guests on Ga's site in GaAlSb2 (P-4m2)", "Cr on Ga's site in different crystals"], "results": {"r²SCAN+rVV10": {"method": {"name": "r²SCAN+rVV10 supercell at one k-point, searched from several starting structures in PBEsol, corrected for its size, and set against HSE06's band edges, with the energies of the states that are stable or nearly so from a larger supercell of 96 atoms at four k-points", "program": "VASP 6.6.1 for the supercells and the alignment of the band edges, and our DFT code for the host's permittivities, gap in HSE06 and competing phases, with our own scripts for the search, the relaxations and the size correction", "known_error": "As it's run here, against 45 measured levels of 3d metals on a site (19 in Si or Ge), this method was 0.21 eV off on average, or 17% of the gap (101% at worst), and mostly too high, where guessing mid-gap is 24% off. Any that it didn't find in the gap (8) count as at its edge. That missed our pass mark, since it often mistook the change from one guest to another. As it's run here, 30 levels of 3d metals were 0.19 eV from measured ones on average, or 22% of their mean depth, and mostly too high. Any that it didn't find in the gap (1) count as at its edge. The tests of the method as it's run here weren't blind: the calculation, and our rules for which values count, were refined after results on those cases had been seen, though nothing was fitted to them. With earlier builds and no larger supercell, a blind test passed our mark on 28 levels of Ti to Cu, nearly all in tetrahedral semiconductors, whose depths were 0.18 eV from measured ones on average (21% of the mean depth), though both in gaps of over 3.5 eV were 0.8 eV too high. Formation energies were checked only for 8 interstitial 3d metals in Si, and were 0.43 eV (16%) from measured ones on average, and mostly too low.", "formation_energies": "They are VASP's, all raised by 0.02 eV, which is our DFT code's difference from it on single points at a charge of 0, each with its own elements. That is because VASP's PAW files here are lighter."}, "values": {"host_band_gap_in_HSE06_eV": 1.09, "stable_charges": [0, -1, -2], "further_charges_may_be_stable": true, "transition_levels": [{"charges": "0/-1", "above_valence_band_eV": 0.59, "below_conduction_band_eV": 0.5}, {"charges": "-1/-2", "above_valence_band_eV": 1.09, "below_conduction_band_eV": 0.0}], "formation_energy_with_fermi_level_at_valence_band_top_eV": {"+1": 1.6, "0": 1.58, "-1": 2.17, "-2": 3.26}, "formation_energy_with_fermi_level_in_mid_gap_eV": 1.58, "growth_for_these_energies": {"favours_the_defect": "most", "chemical_potentials_from_elements_at_0_K_eV": {"Cr": -0.13, "Ga": -0.24}, "in_equilibrium_with": ["solid CrSb from the Materials Project", "solid GaSb from the Materials Project"]}, "unpaired_electrons": {"0": 3, "-1": 4, "-2": 5}, "capture_of_a_carrier": {"check_of_the_relaxation_energy": {"method": "r²SCAN+rVV10 in VASP, on its own structures, corrected for each cell's size", "in_the_first_supercell_at_one_k_point_eV": 0.14, "in_96_atoms_with_four_k_points_eV": 0.08, "note": "If the defect's level is nearly degenerate, those four can hide a real Jahn–Teller distortion, and that cell's value may itself be too low."}, "doubt": "In r²SCAN+rVV10 a larger supercell with four k-points makes the relaxation energy 43% lower. If the defect's level is nearly degenerate, those four can hide a real Jahn–Teller distortion, and that cell's value may itself be too low. Neither cell's value is known to be right. This capture's own is the first cell's, so it and the distance, Huang–Rhys factor, barrier and emission that go with it can't be trusted. The zero-phonon line doesn't depend on it.", "charge_before": -1, "captures": "hole", "zero_phonon_line_eV": 0.59, "relaxation_energy_eV": 0.14, "mean_phonon_energy_meV": 15, "huang_rhys_factor": null, "classical_barrier_to_nonradiative_capture_eV": null, "emission_peak_if_radiative_eV": null, "emission_width_at_300_K_eV": null}}, "bader_charges": {"method": "Bader's partition of r²SCAN+rVV10's density in our DFT code, on VASP's structures and spins, in units of e. They are usually much smaller than formal charges.", "by_the_cell's_charge": {"0": {"guest": 0.79, "atom_that_it_replaces": 0.4, "nearest_neighbours": [{"element": "Sb", "count": 4, "mean_charge": -1.23, "in_the_perfect_crystal": -1.12}]}, "−1": {"guest": 0.73, "atom_that_it_replaces": 0.4, "nearest_neighbours": [{"element": "Sb", "count": 4, "mean_charge": -1.3, "in_the_perfect_crystal": -1.12}]}, "−2": {"guest": 0.6, "atom_that_it_replaces": 0.4, "nearest_neighbours": [{"element": "Sb", "count": 4, "mean_charge": -1.35, "in_the_perfect_crystal": -1.12}]}}}, "second_code": {"method": "Our DFT code repeated the stable states in r²SCAN+rVV10 as single points on VASP's structures and spins, with its own PAW files and its own energies of the elements. It then searched each for a lower electronic state, with the spin free and the atoms held. The structures, the band edges, any change in a larger supercell and any hydrogen-like estimate are taken from the first calculation, so those aren't checked.", "levels_above_valence_band": {"(0/−1)": {"VASP_eV": 0.59, "dft_eV": 0.6, "difference_as_percent_of_the_gap": 0.7}, "(−1/−2)": {"VASP_eV": 1.09, "dft_eV": 1.11, "difference_as_percent_of_the_gap": 1.7}}, "formation_energy_from_the_elements_in_mid_gap": {"VASP_eV": 1.68, "dft_eV": 1.7, "difference_as_percent": 1.1}, "search_by_charge": {"0": "It found no state more than 0.05 eV lower.", "−1": "It found no state more than 0.05 eV lower.", "−2": "It found no state more than 0.05 eV lower."}}}, "HSE06": {"method": {"name": "HSE06 supercell at one k-point, with the atoms relaxed from where r²SCAN+rVV10 left them after a search in PBEsol, and corrected for its size, with r²SCAN+rVV10's changes of energy in a larger supercell of 96 atoms at four k-points", "program": "Our DFT code, after the semilocal runs in VASP 6.6.1, with our own scripts for the search, the relaxations and the size correction", "known_error": "As it's run here, against 45 measured levels of 3d metals on a site (19 in Si or Ge), this method was 0.18 eV off on average, or 16% of the gap (101% at worst), where guessing mid-gap is 24% off. Any that it didn't find in the gap (7) count as at its edge. That missed our pass mark, since it often mistook the change from one guest to another. As it's run here, 30 levels of 3d metals were 0.18 eV from measured ones on average, or 21% of their mean depth. Any that it didn't find in the gap (5) count as at its edge. The tests of the method as it's run here weren't blind: the calculation, and our rules for which values count, were refined after results on those cases had been seen, though nothing was fitted to them."}, "values": {"host_band_gap_eV": 1.09, "stable_charges": [0, -1, -2], "transition_levels": [{"charges": "0/-1", "above_valence_band_eV": 0.36, "below_conduction_band_eV": 0.73}, {"charges": "-1/-2", "above_valence_band_eV": 1.05, "below_conduction_band_eV": 0.04}], "capture_of_a_carrier": {"check_of_the_relaxation_energy": {"method": "r²SCAN+rVV10 in VASP, on its own structures, corrected for each cell's size", "in_the_first_supercell_at_one_k_point_eV": 0.14, "in_96_atoms_with_four_k_points_eV": 0.09}, "charge_before": 0, "captures": "electron", "zero_phonon_line_eV": 0.73, "relaxation_energy_eV": 0.15, "mean_phonon_energy_meV": 20, "huang_rhys_factor": 7.9, "classical_barrier_to_nonradiative_capture_eV": 0.54, "emission_peak_if_radiative_eV": 0.58, "emission_width_at_300_K_eV": 0.21}}}, "DD-RSH-CAM": {"method": {"name": "DD-RSH-CAM supercell at one k-point, with the atoms relaxed from where r²SCAN+rVV10 left them after a search in PBEsol, and corrected for its size, with r²SCAN+rVV10's changes of energy in a larger supercell of 96 atoms at four k-points", "program": "Our DFT code, after the semilocal runs in VASP 6.6.1, with our own scripts for the search, the relaxations and the size correction", "known_error": "As it's run here, against 42 measured levels of 3d metals on a site (19 in Si or Ge), this method was 0.23 eV off on average, or 19% of the gap (89% at worst), where guessing mid-gap is 24% off. Any that it didn't find in the gap (7) count as at its edge. That missed our pass mark, since it often mistook the change from one guest to another. It gave no value for 3 more. As it's run here, 27 levels of 3d metals were 0.44 eV from measured ones on average, or 51% of their mean depth. We count that as a miss. Any that it didn't find in the gap (7) count as at its edge. It gave no value for 3 more, which may be the harder ones. The tests of the method as it's run here weren't blind: the calculation, and our rules for which values count, were refined after results on those cases had been seen, though nothing was fitted to them."}, "values": {"host_band_gap_eV": 1.16, "stable_charges": [0, -1], "transition_levels": [{"charges": "0/-1", "above_valence_band_eV": 0.25, "below_conduction_band_eV": 0.91, "doubt": "Its hole may be widely spread, which in so small a cell makes it too deep"}]}}}, "agreement": "The functionals r²SCAN+rVV10, HSE06 and DD-RSH-CAM agree that this defect can turn negative (an acceptor level), but not on its charges: in r²SCAN+rVV10 and HSE06 it is stable at a charge of 0, −1 and −2; in DD-RSH-CAM at 0 and −1. A level counts here however deep it is, and needn't dope the crystal. Further charges may be stable in r²SCAN+rVV10. Of the levels that can be compared, (0/−1) differs most: r²SCAN+rVV10, HSE06 and DD-RSH-CAM put it 54%, 33% and 22% of the way up their gaps, and differ by 32% of the gap. These results aren't independent: the hybrids start from r²SCAN+rVV10's structures and spins, or from each other's, and try no other charge, and r²SCAN+rVV10 takes HSE06's band edges.", "formation_energy_from_the_elements_in_mid_gap": {"about": "The guest comes from its element at 0 K, and any atom that it replaces returns to its own, so no compound limits their chemical potentials. The Fermi level is in the middle of HSE06's gap, and each method has its own lowest charge there. The elements have r²SCAN's structures and magnetic orders in each method, but for weak moments and moves worth under 0.05 eV, and any change that r²SCAN found in a larger supercell is added in each. Unless it's noted otherwise, the r²SCAN and rev-vdW-DF2 values are VASP's, shifted by our DFT code's difference from it on single points in r²SCAN. The HSE06 value comes from the same code and supercells as its levels, with no dispersion forces. The rev-vdW-DF2 value comes from single points in VASP on r²SCAN's structures and spins, at each charge within 0.5 eV of the lowest in r²SCAN. HSE06's and rev-vdW-DF2's formation energies haven't been checked against measurements. The charge in mid-gap is 0 in r²SCAN+rVV10, −1 in HSE06, 0 in rev-vdW-DF2. HSE06's value rests on elemental Cr, and a hybrid is poorly suited to a magnetic metal.", "r²SCAN+rVV10": {"program": "VASP, shifted towards our DFT code", "charge": 0, "energy_eV": 1.7}, "HSE06": {"program": "our DFT code", "charge": -1, "energy_eV": 1.42, "by_charge_with_fermi_level_at_valence_band_top_eV": {"0": 1.6, "−1": 1.96, "−2": 3.01}}, "rev-vdW-DF2": {"program": "VASP, shifted towards our DFT code", "charge": 0, "energy_eV": 1.98}, "agreement": {"on_the_sign": "they agree", "spread_eV": 0.56, "spread_as_percent_of_the_mean_size": 33}}, "explaining_quantities": {"about": "These are for the first supercell, and the charges that came out stable, except those whose energy is only an estimate. Each functional relaxes from the last one's structure, and stops once it's predicted to gain under 8 meV more (16 in r²SCAN, after its first step), so distances may be a few hundredths of an Å off its own minimum, or still the last one's. One k-point can split bonds that should be equal, by as much as 6% for a soft centre in a narrow gap, and so a splitting of that size doesn't show a real distortion. A guest's move off its site may be false too. Orbitals are Kohn–Sham ones at the supercell's one k-point, which misses the band edges, and count from that functional's own valence-band top with no correction for the cell's charge, so they aren't transition levels. The nearest atoms needn't all be bonded.", "host_band_edges_on_r²SCAN+rVV10's_structure_with_the_mean_potentials_aligned": {"r²SCAN+rVV10": {"valence_band_top_eV": 0.0, "conduction_band_bottom_eV": 0.73}, "HSE06": {"valence_band_top_eV": -0.23, "conduction_band_bottom_eV": 0.86}}, "host_static_permittivity_in_r²SCAN_principal_values": [13.6, 13.6, 13.6], "r²SCAN+rVV10": {"moments_and_shares": "within VASP's atomic spheres", "nearest_atoms_of_the_replaced_atom_Å": {"Sb": [2.65, 2.65, 2.65, 2.65]}, "by_charge": {"0": {"nearest_atoms_Å": {"Sb": [2.64, 2.65, 2.67, 2.67]}, "guest_off_its_site_Å": 0.09, "largest_move_of_a_host_atom_Å": 0.14, "the_cell's_moment_μB": 3, "moment_on_the_guest_μB": 3.22, "highest_filled_orbital": {"eV": -0.11, "percent_on_the_guest": 43}, "lowest_empty_orbital": {"eV": 0.35, "percent_on_the_guest": 51}}, "-1": {"nearest_atoms_Å": {"Sb": [2.67, 2.67, 2.67, 2.67]}, "guest_off_its_site_Å": 0.01, "largest_move_of_a_host_atom_Å": 0.09, "the_cell's_moment_μB": 4, "moment_on_the_guest_μB": 3.4, "highest_filled_orbital": {"eV": 0.24, "percent_on_the_guest": 55}, "lowest_empty_orbital": {"eV": 0.7, "percent_on_the_guest": 53}}, "-2": {"nearest_atoms_Å": {"Sb": [2.66, 2.67, 2.67, 2.67]}, "guest_off_its_site_Å": 0.02, "largest_move_of_a_host_atom_Å": 0.08, "the_cell's_moment_μB": 5, "moment_on_the_guest_μB": 3.57, "highest_filled_orbital": {"eV": 0.75, "percent_on_the_guest": 59}, "lowest_empty_orbital": {"eV": 1.5, "percent_on_the_guest": 3}}}}, "HSE06": {"moments_and_shares": "Hirshfeld's and Voronoi's, in our DFT code", "nearest_atoms_of_the_replaced_atom_Å": {"Sb": [2.65, 2.65, 2.66, 2.66]}, "by_charge": {"0": {"nearest_atoms_Å": {"Sb": [2.66, 2.67, 2.69, 2.7]}, "guest_off_its_site_Å": 0.1, "largest_move_of_a_host_atom_Å": 0.15, "the_cell's_moment_μB": 3, "moment_on_the_guest_μB": 3.71, "highest_filled_orbital": {"eV": -0.21, "percent_on_the_guest": 2}, "lowest_empty_orbital": {"eV": 0.65, "percent_on_the_guest": 28}}, "-1": {"nearest_atoms_Å": {"Sb": [2.68, 2.68, 2.7, 2.7]}, "guest_off_its_site_Å": 0.03, "largest_move_of_a_host_atom_Å": 0.1, "the_cell's_moment_μB": 4, "moment_on_the_guest_μB": 3.89, "highest_filled_orbital": {"eV": -0.03, "percent_on_the_guest": 24}, "lowest_empty_orbital": {"eV": 1.17, "percent_on_the_guest": 47}}, "-2": {"nearest_atoms_Å": {"Sb": [2.68, 2.68, 2.68, 2.68]}, "guest_off_its_site_Å": 0.02, "largest_move_of_a_host_atom_Å": 0.07, "the_cell's_moment_μB": 5, "moment_on_the_guest_μB": 4.25, "highest_filled_orbital": {"eV": 0.61, "percent_on_the_guest": 37}, "lowest_empty_orbital": {"eV": 1.89, "percent_on_the_guest": 2}}}}, "DD-RSH-CAM": {"moments_and_shares": "Hirshfeld's and Voronoi's, in our DFT code", "nearest_atoms_of_the_replaced_atom_Å": {"Sb": [2.66, 2.66, 2.66, 2.66]}, "by_charge": {"0": {"nearest_atoms_Å": {"Sb": [2.69, 2.69, 2.73, 2.73]}, "guest_off_its_site_Å": 0.09, "largest_move_of_a_host_atom_Å": 0.16, "the_cell's_moment_μB": 3, "moment_on_the_guest_μB": 3.81, "highest_filled_orbital": {"eV": -0.18, "percent_on_the_guest": 2}, "lowest_empty_orbital": {"eV": 0.49, "percent_on_the_guest": 12}}, "-1": {"nearest_atoms_Å": {"Sb": [2.7, 2.71, 2.73, 2.74]}, "guest_off_its_site_Å": 0.03, "largest_move_of_a_host_atom_Å": 0.1, "the_cell's_moment_μB": 4, "moment_on_the_guest_μB": 3.89, "highest_filled_orbital": {"eV": -0.15, "percent_on_the_guest": 3}, "lowest_empty_orbital": {"eV": 1.65, "percent_on_the_guest": 52}}}}}, "structure": {"host": {"relaxed_in": "r²SCAN+rVV10", "relaxed_by": "our DFT code", "cell": {"a": 4.338, "c": 6.129}, "sites": [["Ga", "1a", 0, 0, 0], ["Al", "1c", 0.5, 0.5, 0.5], ["Sb", "2g", 0, 0.5, 0.2487]], "starting_structure": "an ordered model of a disordered alloy, made by putting other elements into a structure from the Materials Project or the Crystallography Open Database and relaxing it with the learned potential PET-OMat"}, "defect_in_r²SCAN+rVV10": {"supercell_vectors_Å": [[-4.338, -8.677, -6.129], [4.338, -8.677, 6.129], [-8.677, 4.338, 6.129]], "the_16_nearest_atoms_from_the_guest_by_charge_Å": {"0": [["Sb", 2.27, 0.0, -1.35], ["Sb", -2.28, 0.0, -1.34], ["Sb", -0.03, 2.15, 1.58], ["Sb", -0.02, -2.16, 1.57], ["Al", 2.17, -2.15, -2.93], ["Al", 2.19, 2.15, -2.94], ["Al", -2.19, -2.14, -2.94], ["Al", -2.19, 2.15, -2.94], ["Ga", 0.01, -4.35, 0.08], ["Ga", -0.03, 4.35, 0.08], ["Al", 2.15, 2.16, 3.12], ["Al", 2.14, -2.17, 3.12], ["Al", -2.18, 2.16, 3.14], ["Al", -2.18, -2.17, 3.14], ["Ga", 4.45, -0.01, 0.1], ["Ga", -4.47, 0.0, 0.11]], "-1": [["Sb", 0.01, 2.13, 1.61], ["Sb", -2.19, -0.01, -1.53], ["Sb", 0.01, -2.13, 1.61], ["Sb", 2.2, -0.01, -1.52], ["Ga", -0.02, 4.26, 0.04], ["Ga", 0.01, -4.27, 0.04], ["Al", 2.19, 2.13, -3.07], ["Al", -2.2, 2.14, -3.06], ["Al", -2.19, -2.15, -3.06], ["Ga", 4.34, 0.01, -0.01], ["Ga", -4.35, -0.01, -0.04], ["Al", 2.2, -2.15, -3.07], ["Al", -2.16, -2.18, 3.11], ["Al", -2.17, 2.19, 3.1], ["Al", 2.17, -2.19, 3.11], ["Al", 2.17, 2.21, 3.11]], "-2": [["Sb", -2.18, -0.02, -1.53], ["Sb", -0.01, 2.17, 1.55], ["Sb", 2.18, 0.0, -1.54], ["Sb", -0.01, -2.17, 1.55], ["Ga", -0.05, 4.31, 0.06], ["Ga", -0.01, -4.31, 0.07], ["Ga", 4.32, 0.02, -0.03], ["Al", 2.18, 2.14, -3.06], ["Al", 2.19, -2.14, -3.06], ["Al", -2.23, 2.12, -3.05], ["Al", 2.12, -2.21, 3.08], ["Ga", -4.34, -0.01, -0.07], ["Al", -2.15, 2.21, 3.06], ["Al", -2.23, -2.14, -3.06], ["Al", -2.16, -2.2, 3.07], ["Al", 2.12, 2.23, 3.09]]}}}, "notes": {"on all the methods": ["Charges from +3 to −3 were calculated, in a supercell of 48 atoms whose images lie 11.5 Å apart. There, at one mean-value k-point, away from Γ, VASP relaxed 63 defect structures with PBEsol, and then, with r²SCAN+rVV10, the best at each charge that the defect held. A relaxation stops, often at its first step in the second functional, once it is predicted to gain under 4 meV more in the first or 8 meV in the second (16 after its first step), and that gain is counted. One that runs out of steps may have up to 50 meV left. The size correction (after Kumagai and Oba) uses a static permittivity of 13.6. Of the structures in PBEsol, 24 began from random distortions, at charges of +1, 0, −1 and −2. Where PBEsol left other forms near the best there, the lowest few were relaxed in r²SCAN+rVV10 too. That stage found no clearly lower state that is counted. Since the first supercell's size can decide between close structures, one more of them, at a charge of 0, was relaxed in r²SCAN+rVV10 in a larger one too. No clearly lower state came of that.", "Only the nearest neighbours are listed, so longer bonds may be left out.", "Every value leaves out spin–orbit coupling, which in r²SCAN+rVV10 narrows the host's gap by 0.21 eV (28%).", "The host was relaxed with its symmetry kept. On a coarser k-mesh that both codes took, VASP's gap with the supercell's PAW files differs from our DFT code's in HSE06 by +0.032 eV (+2.9%), and in DD-RSH-CAM by +0.132 eV (+11.2%). The conduction-band bottom is set by our DFT code's gap, so depths below it from VASP's cells would change by as much against VASP's own.", "DD-RSH-CAM's share of exact exchange comes from the electronic permittivity in r²SCAN, and wasn't made self-consistent. Fitted to the screening in the random-phase approximation on r²SCAN's bands, its inverse range is 1.15 Å⁻¹.", "The search can still miss a lower structure. In 91 settled defects of a random sample, twelve further random starting structures at each charge that they held lowered the least energy at some Fermi level by over 0.1 eV in 11, in r²SCAN's first supercell. The median of those falls was 0.4 eV (17% of the gap), and the largest 1.9 eV. Counting unstable charges too, 27 of 424 states fell by over 0.1 eV. This record's values include no such further random structures.", "To scale any error here, 0.1 eV is 9.1% of this crystal's gap in HSE06. The tests and other runs of ours that the methods' notes cite mostly used earlier builds of the programs."], "on r²SCAN+rVV10": ["Aligned by the mean electrostatic potential, HSE06's valence-band top lies 0.23 eV below r²SCAN+rVV10's, and its conduction-band bottom 0.13 eV above r²SCAN+rVV10's, whose gap is 0.73 eV with the supercell's settings. Unless it is said below, a deep level stays put while those edges move, so its depth changes by that edge's shift.", "With r²SCAN+rVV10, VASP also relaxed the states that are stable or nearly so in a larger supercell, of 96 atoms whose images lie 15.0 Å apart, and corrected them likewise. That changed their energies by +0.08 eV at +1, +0.16 eV at 0, +0.15 eV at −1 and −0.02 eV at −2. In that cell they and the perfect crystal were last relaxed with four k-points in place of one, which by itself changed their energies by up to 0.08 eV, except that a state with a trapped or a widely spread carrier kept one, and takes that change from a state without it. The results include those changes, while the structures and the relaxation that follows a capture are the first cell's. Any other charge takes the change of the nearest one that was repeated. Counting from the valence-band top, the first cell alone gave (0/−1) at 0.61 eV. A still larger cell might move (−1/−2) and the formation energy by up to as much again, either way.", "No positive state was found to be stable in the gap (though the crossing (+1/0) lies only 0.02 eV inside the valence band).", "At a charge of 0, with three unpaired electrons and 84% of the atoms' spin on one Cr, it has 4 Sb at 2.64 to 2.67 Å, where Ga had 4 Sb at 2.65 Å. At a charge of −1, with four unpaired electrons and 89% of the atoms' spin on one Cr, it has 4 Sb at 2.67 Å, where Ga had 4 Sb at 2.65 Å. At a charge of −2, with five unpaired electrons and 90% of the atoms' spin on one Cr, it has 4 Sb at 2.67 Å, where Ga had 4 Sb at 2.65 Å.", "These energies put the crystal 4 meV per atom above its competing phases of other formulas, which is within the functional's error, so it is taken as level with them, which narrows the chemical potentials' range or fixes them.", "At a charge of −1 the defect can capture a hole from the valence-band top, which frees 0.59 eV. The atoms then move, by 4.0 amu^½ Å in mass-weighted distance, and give 0.14 eV to phonons. By the forces that set off that motion, the phonons' mean energy is 15 meV. Any error in HSE06's gap passes into these energies. This isn't the light of a transition within Cr's own d or f shells, which wasn't calculated. In our tests of an earlier version of this method in GaN, emission peaks were 0.15 to 0.9 eV too low, or 4 to 26% of its gap. In r²SCAN+rVV10 a larger supercell with four k-points makes the relaxation energy 43% lower. If the defect's level is nearly degenerate, those four can hide a real Jahn–Teller distortion, and that cell's value may itself be too low. Neither cell's value is known to be right. This capture's own is the first cell's, so it and the distance, Huang–Rhys factor, barrier and emission that go with it can't be trusted. The zero-phonon line doesn't depend on it.", "Where Cr has a partly filled d or f shell, its levels are less sure, since r²SCAN misplaces such a shell. At a charge of +1 the defect misses being stable only because an empty level with a wide orbital is taken to move with the valence-band top. If that level is really the defect's own, the defect may turn positive in the gap after all. That near the conduction-band bottom, and at so high a charge, (−1/−2) may not lie in the gap at all, given the error of the correction for the cell's size.", "No formation energy is given at a charge of +3 or −3, where the spin that lay lowest in PBEsol had some of its charge in a band, so that the one that was kept may be an excited state.", "At a charge of +1, where it isn't stable, the last carriers may be the band's own, which only so small a cell holds near the defect. The level (−1/−2) lies inside r²SCAN's own conduction band, and would leave the gap if it moved with that edge to HSE06's.", "The chemical potentials rest on energies at 0 K in r²SCAN+rVV10, by our DFT code, of the elements, the host and any competing phases, each relaxed within its symmetry and searched for lower magnetic states in small cells. Those phases were picked from lists of known and predicted crystals by earlier calculations and learned potentials' estimates, so one may have been missed. Unmeasured cells that seem to be only the host with a little of the guest weren't counted.", "The formation energy depends only on the difference between the two chemical potentials, and other pairs may give the same."], "on HSE06": ["Our DFT code then relaxed the perfect cell and eight of the defect's structures in HSE06, on the same lattice but without dispersion forces. The perfect cell's atoms moved by up to 0.01 Å, which gained 0.00 eV, and the defect's structures were given the same moves beforehand. The valence-band top and the gap of 1.09 eV are HSE06's by our DFT code for the crystal's own cell, whose atoms were relaxed likewise, but on a k-mesh and with its symmetry kept. That hardly changed the gap.", "At each structure's end our DFT code searched for a lower electronic state, with the net spin free. The atoms were held in that search, so it can miss a state that is lower only once they have moved. At a charge of −3 it found a state 2.43 eV lower, with a net moment of 4.0 μB, which isn't counted, since a carrier is in a band or a wide orbital there, which gains too much by exchange with itself in so small a cell.", "With r²SCAN+rVV10, VASP also relaxed the states that are stable or nearly so in a larger supercell, of 96 atoms whose images lie 15.0 Å apart, and corrected them likewise. That changed their energies by +0.08 eV at +1, +0.16 eV at 0, +0.15 eV at −1 and −0.02 eV at −2. In that cell they and the perfect crystal were last relaxed with four k-points in place of one, which by itself changed their energies by up to 0.08 eV, except that a state with a trapped or a widely spread carrier kept one, and takes that change from a state without it. HSE06 wasn't run in that cell, and its energies at those charges are given the same changes. A still larger cell might move a level by up to as much again, either way. Any other charge takes the change of the nearest one that was repeated.", "As the Fermi level rises through the gap, the defect's charge goes from 0 to −1, then −2. (0/−1) lies 0.36 eV above the valence-band top and 0.73 eV below the conduction-band bottom. (−1/−2) lies 1.05 eV above the valence-band top and 0.04 eV below the conduction-band bottom. No positive state was found to be stable in the gap (though +1 misses by under 0.01 eV).", "Counting from the valence-band top, the study from r²SCAN+rVV10's energies, in the same gap, has (0/−1) at 0.59 eV; (−1/−2) at 1.09 eV.", "At a charge of 0, with three unpaired electrons and 83% of the atoms' spin on one Cr, it has 4 Sb at 2.66 to 2.70 Å, where Ga had 4 Sb at 2.65 Å. At a charge of −1, with four unpaired electrons and 93% of the atoms' spin on one Cr, it has 4 Sb at 2.69 Å, where Ga had 4 Sb at 2.65 Å. At a charge of −2, with five unpaired electrons and 85% of the atoms' spin on one Cr, it has 4 Sb at 2.68 Å, where Ga had 4 Sb at 2.65 Å.", "In HSE06 some of the charge is in a band at a charge of +3, so that state is left out.", "The defect's own relaxation in HSE06 gained 0.01 eV at +1, 0.01 eV at 0, 0.01 eV at −1, 0.01 eV at −2 and 0.03 eV at −3.", "At a charge of 0 the defect can capture an electron from the conduction-band bottom, which frees 0.73 eV. The atoms then move, by 4.2 amu^½ Å in mass-weighted distance, and give 0.15 eV to phonons, so the emission peaks at 0.58 eV. By the forces that set off that motion, the phonons' mean energy is 20 meV, and so the Huang–Rhys factor is 7.9. That makes the band 0.13 eV wide at half its height in the cold, and 0.21 eV at 300 K. The two states' parabolas cross 0.54 eV up, which is the classical barrier to capture without light. Any error in HSE06's gap passes into these energies. Stiff modes rule the phonons' mean energy, so the Huang–Rhys factor is a lower bound. This isn't the light of a transition within Cr's own d or f shells, which wasn't calculated. This hybrid's light, as it's calculated here, wasn't checked against measurement.", "Where Cr has a partly filled d or f shell, its levels are less sure, since its starting structures and spins come from semilocal functionals, and a hybrid too can misplace such a shell. That near the conduction-band bottom, and at so high a charge, (−1/−2) may not lie in the gap at all, given the error of the correction for the cell's size."], "on DD-RSH-CAM": ["Our DFT code then relaxed the perfect cell and eight of the defect's structures in DD-RSH-CAM, on the same lattice but without dispersion forces. The perfect cell's atoms moved by up to 0.02 Å, which gained 0.02 eV, and the defect's structures were given the same moves beforehand. The valence-band top and the gap of 1.16 eV are DD-RSH-CAM's by our DFT code for the crystal's own cell, whose atoms were relaxed likewise, but on a k-mesh and with its symmetry kept. That narrowed the gap by 0.01 eV. DD-RSH-CAM's share of exact exchange falls from 100% at short range to 8% at long range, which is the inverse of the crystal's electronic permittivity, and is half way between at 0.4 Å.", "A carrier is widely spread in the hybrid. In so small a cell such a hole's exchange with itself and the size correction tend to make its level too deep, and it may really be shallow.", "At each structure's end our DFT code searched for a lower electronic state, with the net spin free. The atoms were held in that search, so it can miss a state that is lower only once they have moved. At a charge of +3 it found a state 2.96 eV lower, with a net moment of 2.0 μB, which isn't counted, since a carrier is in a band or a wide orbital there, which gains too much by exchange with itself in so small a cell. At a charge of −3 it found a state 3.44 eV lower, with a net moment of 4.0 μB, which isn't counted, since a carrier is in a band or a wide orbital there, which gains too much by exchange with itself in so small a cell.", "With r²SCAN+rVV10, VASP also relaxed the states that are stable or nearly so in a larger supercell, of 96 atoms whose images lie 15.0 Å apart, and corrected them likewise. That changed their energies by +0.08 eV at +1, +0.16 eV at 0, +0.15 eV at −1 and −0.02 eV at −2. In that cell they and the perfect crystal were last relaxed with four k-points in place of one, which by itself changed their energies by up to 0.08 eV, except that a state with a trapped or a widely spread carrier kept one, and takes that change from a state without it. DD-RSH-CAM wasn't run in that cell, and its energies at those charges are given the same changes. A still larger cell might move a level by up to as much again, either way. Any other charge takes the change of the nearest one that was repeated.", "As the Fermi level rises through the gap, the defect's charge goes from 0 to −1. (0/−1) lies 0.25 eV above the valence-band top and 0.91 eV below the conduction-band bottom. No positive state was found to be stable in the gap (though the crossing (+1/0) lies only 0.06 eV inside the valence band).", "Counting from the valence-band top, the study from r²SCAN+rVV10's energies, in HSE06's gap of 1.1 eV, has (0/−1) at 0.59 eV; (−1/−2) at 1.09 eV. That puts (0/−1) 0.50 eV and (−1/−2) 0.00 eV below HSE06's conduction-band bottom.", "At a charge of 0, with three unpaired electrons and 82% of the atoms' spin on one Cr, it has 4 Sb at 2.69 to 2.73 Å, where Ga had 4 Sb at 2.66 Å. At a charge of −1, with four unpaired electrons and 96% of the atoms' spin on one Cr, it has 4 Sb at 2.70 to 2.74 Å, where Ga had 4 Sb at 2.66 Å.", "The defect's own relaxation in DD-RSH-CAM gained 0.38 eV at +3, 0.06 eV at +1, 0.04 eV at 0, 0.03 eV at −1, 0.01 eV at −2 and 0.32 eV at −3. At a charge of 0 a carrier has a wide orbital, which in so small a cell gains up to 0.14 eV too much by exchange with itself, so it may be bound that much less.", "The following capture's numbers are only for information, and aren't settled, since a carrier has a wide orbital, which so small a cell confines. At a charge of 0 the defect can capture an electron from the conduction-band bottom, which frees 0.91 eV. The atoms then move, by 4.3 amu^½ Å in mass-weighted distance, and give 0.16 eV to phonons, so the emission peaks at 0.75 eV. By the forces that set off that motion, the phonons' mean energy is 19 meV, and so the Huang–Rhys factor is 8.5. That makes the band 0.13 eV wide at half its height in the cold, and 0.22 eV at 300 K. The two states' parabolas cross 0.90 eV up, which is the classical barrier to capture without light. Any error in DD-RSH-CAM's gap passes into these energies.", "Where Cr has a partly filled d or f shell, its levels are less sure, since its starting structures and spins come from semilocal functionals, and a hybrid too can misplace such a shell."]}, "run_times": ["HSE06 single point, with a search for lower states, in our DFT code, 2 runs (48 atoms): 224 to 470 s each on 8 vCPUs (AMD EPYC).", "HSE06 relaxation, with a search for lower states, in our DFT code, 9 runs (48 atoms): 410 to 1,030 s each on 8 vCPUs (AMD EPYC, Intel Xeon).", "HSE06 band edges of the host in our DFT code, 2 runs (4 atoms): 9 to 11 s each on 16 vCPUs (AMD EPYC).", "HSE06 relaxation of the host's own cell in our DFT code (4 atoms): 20 s on 8 vCPUs (Intel Xeon).", "DD-RSH-CAM single point, with a search for lower states, in our DFT code, 2 runs (48 atoms): 309 to 909 s each on 8 vCPUs (AMD EPYC).", "DD-RSH-CAM relaxation, with a search for lower states, in our DFT code, 9 runs (48 atoms): 219 to 2,406 s each on 8 vCPUs (AMD EPYC, Intel Xeon).", "DD-RSH-CAM band edges of the host in our DFT code, 2 runs (4 atoms): 13 to 17 s each on 16 vCPUs (AMD EPYC).", "DD-RSH-CAM relaxation of the host's own cell in our DFT code (4 atoms): 11 s on 8 vCPUs (AMD EPYC).", "HSE06 single point of a reference in our DFT code, 2 runs (2 to 4 atoms): 28 to 29 s each on 8 vCPUs (AMD EPYC).", "r²SCAN+rVV10 single point, with a search for lower states, in our DFT code, 4 runs (48 atoms): 53 to 118 s each on 8 vCPUs (AMD EPYC).", "r²SCAN+rVV10 single point of a reference in our DFT code, 2 runs (2 to 4 atoms): 6 to 15 s each on 8 vCPUs (AMD EPYC, Intel Xeon)."]}